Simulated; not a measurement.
{"formula": "Ba2YCu3O6", "space_group": "P4/mmm", "property": "surface energy and band edges", "of": {"face": "(1 0 3)", "termination": "O, with O at 0.25 Å and O at 0.87 Å beneath it as cut"}, "method": {"name": "r²SCAN on a slab, with HSE06 for the band edges that are marked so", "program": "dft", "known_error": "Magnets with a gap are untested, and on ten faces of other crystals ionisation energies were on average 0.8 eV too low in r²SCAN and 0.4 eV off in HSE06, and up to 1.7 and 1.1 too low."}, "notes": ["The slab was started in the crystal's magnetic order, and no other was tried at the face.", "The band edges given are the crystal's own.", "The surface stress is rough: in our test on one face of a metal, it went from 0.8 to 1.9 N/m with the mesh and the thickness.", "The moments are sizes, for each element's outermost atoms, however deep those lie. Each is within a sphere whose radius is about 0.4 of its atom's shortest bond, so a change in that bond at the face changes the value by that alone.", "The cut breaks 15.7 Ba–O (2.77 to 2.93 Å), 3.1 Cu–O (1.93 Å) and 3.1 Y–O (2.40 Å) bonds per nm², besides 3.1 Cu–O (2.54 Å) contacts, for the two new faces together.", "The slab's atoms weren't shaken in DFT, so any distortion that orders the orbitals at the face may have been missed. In our tests with a U on six faces whose ions have a choice of orbitals, shaking lowered two surface energies, by 12 and 23%.", "The slab is bare and stoichiometric. A learned potential (PET-OMat) chose its cut and starting positions, from which r²SCAN relaxed it, with its middle held. A reconstruction may have been missed.", "The remaining notes are on the crystal's structure and ground state.", "r²SCAN can choose the wrong magnetic order, or give one to a crystal that really has none."], "caution": "Some of these results are doubtful; see the notes after them.", "values": {"surface_energy_J_per_m2": 0.93, "ionisation_energy_eV": 4.37, "electron_affinity_eV": 4.22, "ionisation_energy_hse06_eV": 5.35, "electron_affinity_hse06_eV": 2.96, "work_function_eV": 4.26, "gap_at_face_eV": 0.0, "tensile_surface_stress_averaged_over_directions_N_per_m": 0.8, "outer_atoms_move_out_from_slab_middle_A": {"O": -0.56}, "moment_within_spheres_of_topmost_atoms_μB": {"Cu": 0.32}, "their_moment_within_spheres_in_the_crystal_μB": {"Cu": 0.5}}, "structure": {"cell": {"a": 3.846, "c": 11.898}, "sites": [["Ba", "2g", 0, 0, 0.3061], ["Y", "1a", 0, 0, 0], ["Cu", "1d", 0.5, 0.5, 0.5], ["Cu", "2h", 0.5, 0.5, 0.1352], ["O", "2h", 0.5, 0.5, 0.3489], ["O", "4i", 0, 0.5, 0.1205]], "relaxed_in": "r²SCAN", "starting_structure": "a calculated one from the Materials Project", "slab": {"atoms": 144, "thickness_A": 16.6, "surface_cell": {"a": 7.69, "b": 17.01, "gamma": 76.9}}}, "ground_state": {"method": "r²SCAN", "program": "dft", "energy_above_hull_meV_per_atom": 0, "magnetic_order": "antiferromagnetic"}, "notes_on_the_results": {"notes": ["The slab has next to no gap. That may be because its faces have states of their own, but also because its d or f electrons have filled other orbitals than in the crystal, so all its values are doubtful.", "HSE06 was run on a mesh that is coarse for a slab with no gap, so its band edges are less sure.", "The surface stress isn't converged with thickness: a thinner slab gives 0.5 N/m.", "The remaining notes are on the crystal's structure and ground state.", "Without a U, the gap in r²SCAN of a compound with moments on an open d shell can be several times too narrow."]}, "run_times": {"this_property": ["The learned potential PET-OMat, first guess at the structure, which DFT may not use (24 atoms): 11 s on 4 vCPUs (AMD EPYC).", "The learned potential PET-OMat, screening and relaxations of candidate slabs, 5 runs: from 84 s (at most 96 atoms, 1 face) to 7.6 min (at most 193 atoms, 4 faces) on 16 vCPUs, summing to 18 min.", "r²SCAN relaxation in a fixed cell, 8 runs (spin-polarised, cell with vacuum): from 2.6 min (96 atoms, 6 k-points, 6 steps) to 19 min (144 atoms, 15 k-points, 5 steps) on 16 vCPUs, summing to 87 min.", "r²SCAN single point, 17 runs (spin-polarised): from 18 s (24 atoms, 108 k-points) to 13 min (96 atoms, 32 k-points, cell with vacuum) on 16 vCPUs, summing to 65 min.", "r²SCAN single point, 2 runs (144 atoms, 32 k-points, spin-polarised, cell with vacuum): 17 to 18 min each on 32 vCPUs (Intel Xeon).", "r²SCAN single point with band energies, 2 runs (bands at 15 k-points, spin-polarised, cell with vacuum): 4.0 min (120 atoms, 16 k-points) and 44 min (144 atoms, 32 k-points) on 16 vCPUs.", "r²SCAN single point with band energies, 2 runs (24 atoms, bands at 1 k-point, spin-polarised): 27 s (18 k-points) and 70 s (64 k-points) on 4 vCPUs (Intel Xeon).", "HSE06 single point, 2 runs (spin-polarised): 21 s (24 atoms, 18 k-points) and 14 min (72 atoms, 9 k-points, cell with vacuum) on 16 vCPUs (AMD EPYC).", "HSE06 single point (96 atoms, 9 k-points, spin-polarised, cell with vacuum): 27 min on 32 vCPUs (Intel Xeon).", "HSE06 single point, with its SCF unconverged (96 atoms, 6 k-points, spin-polarised, cell with vacuum): 55 min on 32 vCPUs (Intel Xeon).", "HSE06 single point, out of memory (96 atoms, 6 k-points, spin-polarised, cell with vacuum): 95 s on 16 vCPUs (Intel Xeon).", "Together these used 125 vCPU-hours.", "These runs were for 4 cuts of its faces together."]}}